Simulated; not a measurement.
{"formula": "SrBe3O4", "space_group": "P-62c", "property": "point defect", "of": {"defect": "interstitial Sr"}, "method": {"name": "r²SCAN supercell at one k-point, searched from several starting structures in PBEsol, corrected for its size, and set against HSE06's band edges", "program": "VASP 6.6.1, with our DFT code for the band edges and the permittivity, and pydefect 0.10.1 for the correction"}, "notes": ["Charges from +2 to 0 were calculated, in a supercell of 112 atoms whose images lie 10.0 Å apart. There, at one mean-value k-point, away from Γ, VASP relaxed seven defect structures with PBEsol, and then, with r²SCAN, the best at each charge that the defect held. A relaxation stops, often at its first step in the second functional, once it is predicted to gain under 4 meV more in the first or 8 meV in the second, and that gain is counted. One that runs out of steps may have up to 50 meV left. The size correction (after Kumagai and Oba) uses a static permittivity of 8.0 to 8.8 by axis.", "Only its likeliest places were calculated, so a lower one may have been missed. Only the nearest neighbours are listed, so longer bonds may be left out. HSE06 often makes so wide a gap too narrow, by a few tenths of an eV or, in the widest, by over 2 eV, so levels may lie further from one edge or both than is given, and one just inside the true gap may be missed. The edges' error also passes into the formation energies of charged states, and of those with a shallow or localised carrier.", "The remaining notes are on the crystal's structure and ground state.", "The gap in r²SCAN is typically 20 to 30% too narrow, by our tests."], "caution": "Some of these results are doubtful; see the notes after them.", "structure": {"cell": {"a": 4.587, "c": 8.917}, "sites": [["Sr", "2c", "1/3", "2/3", 0.25], ["Be", "2a", 0, 0, 0], ["Be", "4f", "1/3", "2/3", 0.5711], ["O", "2d", "2/3", "1/3", 0.25], ["O", "6g", 0.3344, 0, 0]], "relaxed_in": "r²SCAN", "starting_structure": "a measured one from the Crystallography Open Database"}, "values": {"host_band_gap_eV": 5.72, "stable_charges": null, "transition_levels": [{"charges": "+2/+1", "above_valence_band_eV": null, "below_conduction_band_eV": null}, {"charges": "+1/0", "above_valence_band_eV": null, "below_conduction_band_eV": null}], "formation_energy_with_fermi_level_at_valence_band_top_eV": {"+2": -5.27, "+1": null, "0": 4.25}, "formation_energy_with_fermi_level_in_mid_gap_eV": 0.46, "growth_for_these_energies": {"favours_the_defect": "most", "chemical_potentials_from_elements_at_0_K_eV": {"Sr": -0.02}, "in_equilibrium_with": ["solid SrBe₁₃ from the Materials Project", "solid SrO from the Materials Project"]}, "opposite_growth": {"chemical_potentials_from_elements_at_0_K_eV": {"Sr": -4.94}, "in_equilibrium_with": ["O₂ gas at 1000 K and 1 bar", "solid BeO from the Materials Project"], "adds_to_formation_energy_eV": 4.92}, "unpaired_electrons": {"+2": 0, "+1": 1, "0": 0}}, "ground_state": {"method": "r²SCAN", "program": "our DFT code", "energy_above_hull_meV_per_atom": 0, "magnetic_order": "none"}, "notes_on_the_results": {"notes": ["Aligned by the mean electrostatic potential, HSE06's valence-band top lies 0.81 eV below r²SCAN's, and its conduction-band bottom 0.27 eV above r²SCAN's, whose gap is 4.65 eV with the supercell's settings. Unless it is said below, a deep level stays put while those edges move, so its depth changes by that edge's shift.", "The charges' crossing (+2/0) lies 4.76 eV above the valence-band top.", "At a charge of +2, it has 9 O at 2.46 to 2.75 Å and 2 Be at 2.53 Å. At a charge of 0, it has 9 O at 2.49 to 2.95 Å, 5 Be at 2.67 to 2.97 Å and 3 Sr at 3.02 Å, and one Be atom has moved 0.7 Å away from it. At a charge of +1 the defect has the localised electron. 32% of its orbital is on one Be, with 19% in all on three Sr and 20% in all on three O nearby. The Be's 3 bonds to O, of 1.53 Å, lengthen by 0.08 Å. The Be moves 0.28 Å relative to those neighbours.", "From its element at 0 K, whatever else that would form, it costs 0.02 eV less.", "The following capture's numbers are only for information, and aren't settled, since the energy of one of its two charges isn't. At a charge of +1 the defect can capture a hole from the valence-band top, which frees 3.90 eV. The atoms then move, by 3.0 amu^½ Å in mass-weighted distance, and give 1.40 eV to phonons, so the emission peaks at 2.50 eV. Of that relaxation, 0.35 eV is the correction for the cell's size, mostly for the ions' polarisation beyond it. The motion and its forces are only those within the cell. By the forces that set off that motion, the phonons' mean energy is 79 meV, and so the Huang–Rhys factor is 18. That makes the band 0.78 eV wide at half its height in the cold, and 0.82 eV at 300 K. The two states' parabolas cross 1.1 eV up, which is the classical barrier to capture without light. Any error in HSE06's gap passes into these energies.", "No run was made at a negative charge, since the search stops where PBEsol shows no level of the defect's own for more electrons, so such a state isn't ruled out.", "At a charge of +1 the electron is loosely trapped. In our tests such ones came out up to 1.1 eV deeper than in HSE06, so that charge's energy and levels aren't settled.", "These numbers aren't settled, and are only for information. The charges that came out stable are +2, +1 and 0. With the Fermi level at the valence-band top, the formation energy came out at −1.37 eV at a charge of +1. A localised carrier's energy is from an orbital of the distorted cell without it, and moves with its band edge from r²SCAN to HSE06. Counted from the valence-band top, the runs put the level (+2/+1) at 3.90 eV and the level (+1/0) at 5.62 eV.", "O₂ is taken as no richer than at 1000 K and 1 bar, and all else is at 0 K. With the Fermi level less than 2.63 eV above the valence-band top its energy is below zero, so it would form until it had pushed the Fermi level back."], "on_the_method": {"known_error": "This sort of defect wasn't checked systematically, but donors' levels deeper than 0.1 eV were 0.4 eV from measured ones on average, and anion vacancies' 0.6 eV; formation energies were 0.5 eV off for Schottky and Frenkel pairs, nearly all in halides, and a like calculation of neutral oxygen vacancies was 0.8 eV off."}}, "run_times": {"this_property": ["Our DFT code, r²SCAN single point (16 atoms, 75 k-points): 10 s on 4 vCPUs (AMD EPYC).", "Our DFT code, HSE06 single point with band energies (16 atoms, 48 k-points, bands at 1 k-point): 12 s on 16 vCPUs (AMD EPYC).", "Our DFT code, r²SCAN single point with band energies (16 atoms, 196 k-points, bands at 4 k-points): 14 s on 4 vCPUs (Intel Xeon).", "Our DFT code, r²SCAN DFPT Γ-point phonons, permittivity and Born charges with their ground state (16 atoms, 75 k-points, further k-points of its own for the field's response): 21 s on 16 vCPUs (AMD EPYC).", "pydefect, finite-size charge corrections, 11 runs: 2 to 8 s each on 4 vCPUs (AMD EPYC), summing to 39 s.", "Its runs, timed or not, include those on the perfect crystal, and any on an element, but not those behind its hull of competing phases."]}}